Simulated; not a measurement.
{"formula": "Na2CoCl6", "space_group": "P2_1/c", "property": "magnetic ground state among collinear orders", "method": {"name": "r²SCAN+U (U = 2.3 eV on Co)", "program": "dft", "known_error": "On oxides and halides with a U in our tests, it told rightly whether a magnet has a net moment or is an antiferromagnet in 158 of 184, missed measured ordered moments by 0.3 μB on average, and gave an order to 10 of 11 that really have none. Its competing phases and elements may have used any of our builds. Put on one zero, their energies agreed within 0.13 meV per atom in nine of ten, but about one magnetic run in fifty ended in another state."}, "notes": ["The moments are spins alone, and a site's is that within a sphere whose radius is about 0.4 of its atom's shortest bond.", "A label such as Cl1 counts that element's sites, in the structure's order.", "In our tests on five chlorides and bromides, the gap in r²SCAN with a U was up to 1.5 eV too narrow."], "caution": "Some of these results are doubtful; see the notes after them.", "structure": {"cell": {"a": 6.418, "b": 6.775, "c": 11.143, "beta": 124.17}, "sites": [["Na", "4e", 0.2834, 0.0892, 0.7573], ["Co", "2a", 0, 0, 0], ["Cl", "4e", 0.1374, 0.0144, 0.236], ["Cl", "4e", 0.2189, 0.7172, 0.0447], ["Cl", "4e", 0.338, 0.182, 0.052]], "relaxed_in": "r²SCAN+U (U = 2.3 eV on Co)", "starting_structure": "a calculated one from the Alexandria database"}, "values": {"magnetic_order": "ferromagnetic", "kind_of_order_is_decided_in_this_method": false, "net_moment_μB_per_formula_unit": 1.0, "magnetisation_T": 0.058, "site_moments_μB": {"Co": 1.51, "Cl1": -0.07, "Cl2": -0.07, "Cl3": -0.08}, "list_of_orders": [{"order": "parallel spins", "energy_meV_per_magnetic_atom": 0}, {"order": "spins opposed in all of the Co–Co pairs at 6.42 Å, all at 6.52 Å and none at 6.78 Å", "energy_meV_per_magnetic_atom": 1.0}, {"order": "spins opposed in none of the Co–Co pairs at 6.42 Å, half at 6.52 Å and none at 6.78 Å", "energy_meV_per_magnetic_atom": 1.0}, {"order": "spins opposed in all of the Co–Co pairs at 6.42 Å, half at 6.52 Å and none at 6.78 Å", "energy_meV_per_magnetic_atom": 1.4}]}, "ground_state": {"method": "r²SCAN+U", "program": "dft", "energy_above_hull_meV_per_atom": 101}, "notes_on_the_results": {"notes": ["By their coarse meshes of k-points, the list's energies can be several meV off.", "The magnetic order is undecided, since the lowest states are too close to rank with confidence. One of them has opposed spins and no net moment, and the values are for another.", "This is the lowest state found from 14 collinear starts. The list's distances and energies, per Co, are from rougher runs with fewer k-points, on the structure relaxed from parallel spins. With the full k-points, and relaxed only where that promised a gain, the best other state lies 1.0 meV per Co higher. The gap depends on the order: in r²SCAN+U and on the same k-points, another state, with opposed spins and no net moment, has a gap that is 0.15 eV wider. The list leaves out further states, from +1.4 up.", "The electrons with a U may settle in several states, and this is the lowest that a search found in this cell. A run that starts from free atoms' orbitals, with high parallel spins, ends instead in another insulating state with moments of 3.1 μB. That lies 146 meV per atom above the lowest state that a search of the orbitals finds, with both on a starting guess that a learned potential had relaxed and DFT hadn't."]}}